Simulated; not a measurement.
{"formula": "LaNi2As2", "space_group": "I4/mmm", "property": "phonon-limited electrical resistivity", "method": {"name": "An attempt at harmonic phonons and their coupling to the electrons by linear response in r²SCAN, without spin–orbit coupling", "program": "dft", "known_error": "In our tests, several metals that have been made had an imaginary phonon in PBEsol, and of the 48 that didn't, three had one in r²SCAN."}, "notes": ["The remaining notes are on the crystal's structure and ground state.", "A real form can lie above another if it is made at high pressure or temperature. DFT can also misrank two forms, as r²SCAN puts rutile above anatase, and hcp Co above bcc."], "caution": "The crystal's structure or ground state is in some doubt; see the notes after the results.", "values": {"resistivity_300K_microohm_cm": null}, "structure": {"cell": {"a": 4.12, "c": 10.19}, "sites": [["La", "2a", 0, 0, 0], ["Ni", "4d", 0, 0.5, 0.25], ["As", "4e", 0, 0, 0.3627]], "relaxed_in": "r²SCAN", "starting_structure": "a calculated one from the Materials Project"}, "ground_state": {"method": "r²SCAN", "program": "dft", "energy_above_hull_meV_per_atom": 41, "magnetic_order": "none"}, "notes_on_the_results": {"notes": ["No value is given. In r²SCAN it has an imaginary harmonic phonon, of 3.7i meV at Γ. The crystal may distort, or be held by its atoms' own motion, or the functional may be wrong. A mode this small can also come from too few k-points. Over the two modes of that frequency, Ni has 65% of the atoms' mean square displacement and As 35%. That displacement is 100% in the plane of a and b. Of the mean square motion between Ni and its nearest neighbours (As), 2% is along the bonds and the rest across them. For the linear response, the crystal was first relaxed again in r²SCAN, where its volume is 0.3% larger.", "The remaining notes are on the crystal's structure and ground state.", "The crystal lies 41 meV per atom above another structure of this formula, one from our own calculations in space group Pnma."]}, "run_times": {"this_property": ["r²SCAN single point, 2 runs (5 atoms): 4 s (128 k-points) and 8 s (972 k-points) on 4 vCPUs (AMD EPYC).", "r²SCAN relaxation (5 atoms, 512 k-points, 6 steps): 11 s on 4 vCPUs (AMD EPYC).", "r²SCAN DFPT electron–phonon coupling with its ground state, Boltzmann resistivity and Eliashberg equations, stopped early after an imaginary phonon (5 atoms, 432 k-points, 16-point q-mesh): 89 s on 16 vCPUs (AMD EPYC).", "Together these used 25 vCPU-minutes."]}}